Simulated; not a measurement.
{"fragment": "Ti(CH3CH(CH3)O)2", "formula": "TiC6H14O2", "face": "C49-TiSi₂(021)", "about": "Part of a network of reactions for the thermal atomic layer deposition of TiSi2 on itself. The slab was cut from the crystal at rev-vdW-DF2's lattice (a = 3.537, b = 13.585, c = 3.572 Å), and is 8.6 Å thick, with its lowest 56% of atoms held and Si outermost. In rev-vdW-DF2 it had the lowest surface energy, by only 0.1%, of 34 endings of 9 low-index faces that aren't polar, each in its smallest cell, at chemical potentials midway between those of the film's equilibria with its two neighbouring solids. In rev-vdW-DF2's tests of this slab with Cl, CO and an adatom, a finer k-mesh than the energies' moved an energy of adsorption by up to 0.010 eV (0.7%), a wider cell (where the site was the same) by 0.01 eV (0.8%), and more held layers by 0.04 eV (3.3%), where the percentages are of those energies' mean size. By rev-vdW-DF2's static energies this ending would take up more Si even at the film's Si-poor limit, so a lone fragment here binds to a face that would probably be partly covered. The solid TiSi2 of a cycle's reactions is the usual form, against which this one's static energy is -0.015 eV an atom in rev-vdW-DF2. The film is taken to be this form of the crystal, though it may grow in another, or be amorphous.", "method": "Plane-wave PAW DFT. rev-vdW-DF2 made the structures and vibrations, from starts that learned potentials proposed, and r²SCAN+rVV10, optB88-vdW and RPBE are single points on those structures. optB88-vdW is close kin to rev-vdW-DF2, so their agreement shows little, and RPBE has no dispersion, so it binds large fragments too weakly. A star marks what is adsorbed. Each fragment is alone in its cell on a clean face, where a film that grows is crowded and rough. Energies are electronic, with no zero-point energy unless they say so. The slab is Ti30Si60, with its lowest 50 atoms held, in a cell of 1.36 nm² by 27.5 Å, with a dipole correction. Its k-mesh is 2×2 shifted for structures and 3×3 for energies, which are extrapolated from a Gaussian smearing of 0.2 eV. Each energy had a search for lower electronic states. rev-vdW-DF2's also tested for a magnet, and the other methods have spin only where it found one. Free molecules and solids were relaxed in rev-vdW-DF2 too, in cells and meshes of their own, and each method has one cutoff for them and the slab. Atoms count as bonded within 1.22 times the sum of their covalent radii plus 0.1 Å, and hollows of different stacking aren't told apart. Wavenumbers are with the slab held still, so by the reduced mass the stretch of a bond to one of its atoms is too low, by up to about half where that atom is much the lighter.", "search": "The learned potential PET-MAD relaxed 112 starts, which were made by docking it at random sites. It then tried 96 changes to the lowest. Another learned potential relaxed 144 more starts. DFT relaxed 5 of the proposed structures.", "known_errors": ["Against 9 binding energies of H, O and small molecules on Ru, Rh and Ir, derived from measurements, the mean absolute error was 0.33 eV (29% of the mean size) in rev-vdW-DF2, 0.49 (43%) in r²SCAN+rVV10, 0.33 (29%) in optB88-vdW and 0.29 (25%) in RPBE. In rev-vdW-DF2, all of them were too strong. RPBE's error is mostly that of NH₃ and two alkanes, which it binds too weakly or not at all. In rev-vdW-DF2, 7 differences between them of over 0.2 eV (0.61 on average) were 25% off, and 100% had the right sign. So rev-vdW-DF2 missed our pass mark (0.2 eV and 25%, with differences under 50% off and 85% right in sign). Trends between faces are barely tested. No measured case had a halogen, a precursor or a large ligand, or was on Mo or a compound.", "In all 26 whole reactions that were checked against tabulated enthalpies (of metal halides, carbonyls and RuO₄), all four methods put the way from the gaseous precursor to the film too far uphill, by a mean 1.6 to 1.9 eV a molecule (47% to 57% of the mean size). Their spread doesn't show this error, and how it's shared among the steps is unknown.", "A random 75 early fragments were searched again, about three times as hard and from another seed. In rev-vdW-DF2 that found a state over 0.1 eV lower (3% of a mean formation energy) in 6 of them, by at most 0.8 eV. The larger ones among them had had about 50 to 65 starts on PET-MAD, where later ones have 112."], "first_starts_that_became_something_else_on_PET-MAD": {"Ti(CH3CH(CH3)O)* + CH3CH(CH3)O*": 1}, "formation_energy_eV": {"reaction": "Ti(solid) + 6 CH4(g) + 2 H2O(g) → Ti(CH3CH(CH3)O)2* + 7 H2(g)", "rev-vdW-DF2": 0.18, "r²SCAN+rVV10": 0.44, "optB88-vdW": -0.13, "RPBE": 2.75, "range": "2.88 eV, 329% of their mean size (0.57 eV without RPBE)", "signs": "differ"}, "in_rev-vdW-DF2": {"bonded": "Ti to 3 Si and 3 Ti; O to 1 Ti", "bonds_to_the_slab_Å": {"Ti1–Si(s)": [2.51, 2.54, 2.73], "Ti1–Ti(s)": [3.05, 3.31, 3.4], "O23–Ti(s)": [2.02]}, "own_bonds_Å": {"C2–C6": 1.52, "C6–C8": 1.52, "Ti1–O12": 1.78, "C6–O12": 1.43, "C13–C17": 1.52, "C17–C19": 1.52, "Ti1–O23": 1.96, "C17–O23": 1.47}, "bader_charge_e": 0.44, "bader_charges_e": {"Ti1": 1.58, "C2": 0.02, "C6": 0.51, "C8": 0.02, "O12": -1.08, "C13": 0.02, "C17": 0.43, "C19": 0.01, "O23": -1.14}, "work_function_eV": {"clean": 4.95, "with_it": 4.04}, "d_band_centre_of_the_bonded_atoms_when_clean_eV": 1.01, "largest_move_of_a_slab_atom_Å": 1.24, "wavenumbers_cm-1": "25 52 58 68 76 99 112 125 160 172 195 222 227 230 252 268 283 345 382 414 433 455 467 530 571 784 844 881 901 902 914 915 989 1075 1103 1114 1123 1148 1152 1305 1306 1313 1314 1344 1345 1361 1361 1421 1424 1426 1428 1435 1437 1447 1449 2884 2895 2934 2936 2938 2941 3005 3005 3011 3011 3015 3016 3018 3020", "poses_and_their_eV_above_it_on_the_structures_mesh": [["Ti to 3 Si and 3 Ti; O to 1 Ti", 0.0], ["Ti to 4 Si and 2 Ti; O to 1 Si and 1 Ti", 0.18]], "structure_Å": "Ti1 0.00 0.00 0.87; C2 2.49 -1.43 3.36; H3 2.87 -0.40 3.37; H4 2.78 -1.89 2.41; H5 2.95 -1.99 4.18; C6 0.97 -1.44 3.51; H7 0.69 -0.97 4.47; C8 0.38 -2.85 3.44; H9 -0.71 -2.81 3.50; H10 0.67 -3.33 2.49; H11 0.76 -3.46 4.27; O12 0.38 -0.64 2.48; C13 0.54 2.73 3.09; H14 1.34 3.26 2.54; H15 0.92 1.74 3.39; H16 0.31 3.31 3.99; C17 -0.71 2.61 2.24; H18 -1.04 3.61 1.92; C19 -1.86 1.93 2.97; H20 -1.60 0.92 3.31; H21 -2.76 1.88 2.34; H22 -2.11 2.54 3.86; O23 -0.40 1.92 0.98; Si(s) 0.17 -0.05 -1.86; Ti(s) -1.49 -2.13 -1.32; Ti(s) 0.09 2.49 -0.89; Ti(s) 2.71 0.12 -1.03; Si(s) -2.42 -0.25 0.26; Si(s) 1.03 -1.94 -0.39"}, "notes_on_the_results": {"doubts": ["It moves an atom of the slab by 1.24 Å, so it doesn't simply lie on the face as that was cut."]}, "run_times": ["a search for a fragment's poses with the learned potential PET-MAD (113 atoms): 1,363 s on 16 vCPUs (Intel Xeon).", "relaxations with a learned potential, and not DFT (113 atoms): 41 s on one shared H100.", "rev-vdW-DF2 relaxation of a slab, 6 runs (90 to 113 atoms): 52 to 2,374 s each on 16 vCPUs (AMD EPYC, Intel Xeon).", "rev-vdW-DF2 single point on a slab, with a search for lower electronic states, 3 runs (90 to 113 atoms): 22 to 345 s each on 16 vCPUs (AMD EPYC).", "r²SCAN+rVV10 single point on a slab, with a search for lower electronic states, 2 runs (90 to 113 atoms): 124 to 212 s each on 16 vCPUs (AMD EPYC).", "optB88-vdW single point on a slab, with a search for lower electronic states, 2 runs (90 to 113 atoms): 59 to 68 s each on 16 vCPUs (AMD EPYC, Intel Xeon).", "RPBE single point on a slab, with a search for lower electronic states, 2 runs (90 to 113 atoms): 38 to 217 s each on 16 vCPUs (AMD EPYC, Intel Xeon).", "rev-vdW-DF2 force constants of an adsorbate by finite differences in the DFT code, 4 runs (113 atoms): 681 to 917 s each on 16 vCPUs (AMD EPYC)."]}